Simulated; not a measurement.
{"series": "Hf through openings in graphene", "what_changes": "the opening", "about": "These values are gathered from the members' own records, and the series may have further members that aren't given here. A pair of members is compared in the methods that have both. The methods disagree on it if two put it in opposite orders, each by more than any stated margin, and it's otherwise too close to tell if one is within that margin. Signs are counted likewise. A percentage is null where the mean size is within the margin. Agreement between methods doesn't show that they're right.", "quantities": [{"quantity": "the barrier for one neutral atom to pass through, from where it lands on the upper face (0 where it falls into the opening; a low one can hide a deep trap, as it leaves out the energy to get away), in eV", "methods_and_checks": ["Plane-wave PAW DFT in our DFT code, on a neutral, free-standing sheet. r²SCAN+rVV10 (in TaS₂ and NbS₂, rev-vdW-DF2) relaxed the minima and paths, which the learned potential PET-MAD-S 1.6 proposed, and the other functionals are single points at its structures. The barriers are unchecked, as we found no measured one for a metal's passage through a known opening. Against related measurements, mostly on supported sheets or bulk crystals, r²SCAN+rVV10 missed two of our marks. Taking a top under the free atom's energy plus 0.3 eV as passable, it gave 4 of 5 reported outcomes (3 of them inferred with DFT's help), but not the only one that was blocked, Au at bilayer silica. For K on graphene it gave a binding 46% (0.46 eV) stronger, and a height just over 7% lower, than those on graphite, against marks of 25% and 7%. It met our marks on 6 bond lengths in graphene's holes (1.2% off on average; 4 are EXAFS fits of N-doped carbon powders) and on adatoms' sites and magnetism (5 of 6 right, but not Co's site). The search can miss a lower path or minimum. A second one, with other random starts and twice the effort, moved 5 of 58 random cases' barriers by over 0.1 eV: one down by 0.4 eV (53%), and four up by 8 to 14%. Another learned potential led DFT to a barrier over 0.1 eV lower in 2 of 27 (by 4 to 5%), and to such a deeper minimum in 1 of 28 (by 7% of its binding). Cells about twice as large moved 10 barriers by 0.05 eV on average (1.5% of their mean, but 45% of the smallest), and their binding energies by up to 7%, though the cases that depend most on the k-mesh weren't among them. In 4 cases VASP, on the same structures, differed by up to 0.02 eV in the barrier (at most 8%) and up to 0.13 eV in the binding energy (29% of that one)."], "members": [{"member": "a 21.8° tilt boundary of pentagons and heptagons", "note": "In r²SCAN+rVV10 the cell's moment is 2 μB at the upper landing and 0 at the top, so the barrier assumes that the spin changes freely on the way.", "r²SCAN+rVV10": 4.46, "HSE06+rVV10": 4.96, "rev-vdW-DF2": 4.24, "RPBE": 3.82}, {"member": "a Stone–Wales defect", "r²SCAN+rVV10": 3.32, "HSE06+rVV10": 3.76, "rev-vdW-DF2": 3.58, "RPBE": 3.34}, {"member": "no defect", "r²SCAN+rVV10": 6.28, "HSE06+rVV10": 6.84, "rev-vdW-DF2": 6.2, "RPBE": 5.88}, {"member": "a single C vacancy", "note": "In r²SCAN+rVV10 the opening holds the atom 7.2 eV more tightly than the perfect sheet does, so getting away costs more than passing.", "r²SCAN+rVV10": 5.13, "HSE06+rVV10": 5.29, "rev-vdW-DF2": 5.14, "RPBE": 4.95}, {"member": "a single C vacancy whose 3 rim atoms are replaced by N", "note": "In r²SCAN+rVV10 the cell's moment is 3 μB at the upper landing and 1 at the top, so the barrier assumes that the spin changes freely on the way. In r²SCAN+rVV10 the opening holds the atom 5.0 eV more tightly than the perfect sheet does, so getting away costs more than passing.", "r²SCAN+rVV10": 1.87, "HSE06+rVV10": 2.13, "rev-vdW-DF2": 1.66, "RPBE": 1.55}, {"member": "a divacancy", "note": "In r²SCAN+rVV10 the opening holds the atom 7.0 eV more tightly than the perfect sheet does, so getting away costs more than passing.", "r²SCAN+rVV10": 2.06, "HSE06+rVV10": 2.11, "rev-vdW-DF2": 2.13, "RPBE": 1.98}, {"member": "a divacancy rebuilt as three pentagons and three heptagons", "note": "In r²SCAN+rVV10 the cell's moment is 2 μB at the upper landing and 0 at the top, so the barrier assumes that the spin changes freely on the way.", "r²SCAN+rVV10": 3.47, "HSE06+rVV10": 3.84, "rev-vdW-DF2": 3.41, "RPBE": 3.46}, {"member": "a divacancy whose 4 rim atoms are replaced by N", "note": "In r²SCAN+rVV10 the opening holds the atom 7.9 eV more tightly than the perfect sheet does, so getting away costs more than passing.", "r²SCAN+rVV10": 1.35, "HSE06+rVV10": 1.37, "rev-vdW-DF2": 1.37, "RPBE": 1.43}, {"member": "a divacancy whose 4 rim atoms are replaced by N and O in turn", "note": "A trap lies on the path, out of which the atom has to climb about 2.9 eV in r²SCAN+rVV10, more than the barrier from above. In r²SCAN+rVV10 the opening holds the atom 6.4 eV more tightly than the perfect sheet does, so getting away costs more than passing.", "r²SCAN+rVV10": 2.52, "HSE06+rVV10": 2.59, "rev-vdW-DF2": 2.55, "RPBE": 2.68}, {"member": "a divacancy whose 4 rim atoms are replaced by O", "note": "In r²SCAN+rVV10 the opening holds the atom 4.4 eV more tightly than the perfect sheet does, so getting away costs more than passing.", "r²SCAN+rVV10": 1.5, "HSE06+rVV10": 1.46, "rev-vdW-DF2": 1.27, "RPBE": 1.2}, {"member": "a divacancy whose 4 rim atoms each carry one H", "note": "In r²SCAN+rVV10 the opening holds the atom 2.1 eV more tightly than the perfect sheet does, so getting away costs more than passing.", "r²SCAN+rVV10": 1.19, "HSE06+rVV10": 1.37, "rev-vdW-DF2": 1.21, "RPBE": 1.28}, {"member": "a trivacancy", "note": "A negative barrier means that those single points put the top's structure under the landing's, so that they show no barrier at that structure. In r²SCAN+rVV10 the opening holds the atom 8.0 eV more tightly than the perfect sheet does, so getting away costs more than passing.", "r²SCAN+rVV10": 0.02, "HSE06+rVV10": -0.01, "rev-vdW-DF2": 0.07, "RPBE": 0.09}, {"member": "a four-atom hole (one C and its three neighbours)", "note": "In r²SCAN+rVV10 the opening holds the atom 5.6 eV more tightly than the perfect sheet does, so getting away costs more than passing.", "r²SCAN+rVV10": 0.14, "HSE06+rVV10": 0.26, "rev-vdW-DF2": 0.18, "RPBE": 0.22}, {"member": "a four-atom hole (one C and its three neighbours) whose 6 rim atoms each carry one H", "note": "In r²SCAN+rVV10 the cell's moment is 2 μB at the upper landing and 0 at the top, so the barrier assumes that the spin changes freely on the way. In r²SCAN+rVV10 the opening holds the atom 1.8 eV more tightly than the perfect sheet does, so getting away costs more than passing.", "r²SCAN+rVV10": 0.18, "HSE06+rVV10": 0.15, "rev-vdW-DF2": 0.13, "RPBE": 0.37}, {"member": "a six-atom hole (one ring)", "note": "From above the atom relaxes as far as it does from below, so no barrier was found on the way in. What holds it back is the depth of its minimum. In r²SCAN+rVV10 the opening holds the atom 8.6 eV more tightly than the perfect sheet does, so getting away costs more than passing.", "r²SCAN+rVV10": 0.0}, {"member": "a six-atom hole (one ring) whose 6 rim atoms are replaced by N", "note": "From above the atom relaxes as far as it does from below, so no barrier was found on the way in. What holds it back is the depth of its minimum. In r²SCAN+rVV10 the opening holds the atom 6.6 eV more tightly than the perfect sheet does, so getting away costs more than passing.", "r²SCAN+rVV10": 0.0}, {"member": "a six-atom hole (one ring) whose 6 rim atoms are replaced by O", "note": "From above the atom relaxes as far as it does from below, so no barrier was found on the way in. What holds it back is the depth of its minimum. Another drop stopped further out, at a height of 2.0 Å and 0.3 eV higher in r²SCAN+rVV10, and the hop in from there wasn't climbed. In r²SCAN+rVV10 the opening holds the atom 3.9 eV more tightly than the perfect sheet does, so getting away costs more than passing.", "r²SCAN+rVV10": 0.0}, {"member": "a six-atom hole (one ring) whose 6 rim atoms each carry one F", "note": "A trap lies on the path, out of which the atom has to climb about 9.2 eV in r²SCAN+rVV10, more than the barrier from above.", "r²SCAN+rVV10": 0.36, "HSE06+rVV10": 0.52, "rev-vdW-DF2": 0.21, "RPBE": 0.24}, {"member": "a six-atom hole (one ring) whose 6 rim atoms each carry one H", "note": "A trap lies on the path, out of which the atom has to climb about 2.2 eV in r²SCAN+rVV10, more than the barrier from above.", "r²SCAN+rVV10": 0.71, "HSE06+rVV10": 0.95, "rev-vdW-DF2": 0.78, "RPBE": 0.81}], "agreement": {"margin": 0.1, "all methods": {"on_each_member's_sign": {"agree": 15, "disagree": 0, "too_close_to_tell": 1}, "on_each_pair's_order": {"agree": 111, "disagree": 4, "too_close_to_tell": 5}}, "HSE06+rVV10 against r²SCAN+rVV10": {"on_each_member's_sign": {"agree": 15, "disagree": 0, "too_close_to_tell": 1}, "on_each_pair's_order": {"agree": 114, "disagree": 0, "too_close_to_tell": 6}, "mean_difference": 0.189, "mean_absolute_difference_as_percent_of_the_mean_size": 9.3, "mean_absolute_difference_in_changes_between_members_as_percent_of_their_mean_size": 10.2}, "rev-vdW-DF2 against r²SCAN+rVV10": {"on_each_member's_sign": {"agree": 15, "disagree": 0, "too_close_to_tell": 1}, "on_each_pair's_order": {"agree": 113, "disagree": 1, "too_close_to_tell": 6}, "mean_difference": -0.0269, "mean_absolute_difference_as_percent_of_the_mean_size": 4.5, "mean_absolute_difference_in_changes_between_members_as_percent_of_their_mean_size": 6.7}, "RPBE against r²SCAN+rVV10": {"on_each_member's_sign": {"agree": 15, "disagree": 0, "too_close_to_tell": 1}, "on_each_pair's_order": {"agree": 115, "too_close_to_tell": 3}, "mean_difference": -0.0788, "mean_absolute_difference_as_percent_of_the_mean_size": 8.2, "mean_absolute_difference_in_changes_between_members_as_percent_of_their_mean_size": 11.9}}}, {"quantity": "the atom's binding energy in the deepest minimum that was found at the opening with the sheet's atoms in their places, from the free atom (positive where it binds), in eV", "methods_and_checks": ["Plane-wave PAW DFT in our DFT code, on a neutral, free-standing sheet. r²SCAN+rVV10 (in TaS₂ and NbS₂, rev-vdW-DF2) relaxed the minima and paths, which the learned potential PET-MAD-S 1.6 proposed, and the other functionals are single points at its structures. The barriers are unchecked, as we found no measured one for a metal's passage through a known opening. Against related measurements, mostly on supported sheets or bulk crystals, r²SCAN+rVV10 missed two of our marks. Taking a top under the free atom's energy plus 0.3 eV as passable, it gave 4 of 5 reported outcomes (3 of them inferred with DFT's help), but not the only one that was blocked, Au at bilayer silica. For K on graphene it gave a binding 46% (0.46 eV) stronger, and a height just over 7% lower, than those on graphite, against marks of 25% and 7%. It met our marks on 6 bond lengths in graphene's holes (1.2% off on average; 4 are EXAFS fits of N-doped carbon powders) and on adatoms' sites and magnetism (5 of 6 right, but not Co's site). The search can miss a lower path or minimum. A second one, with other random starts and twice the effort, moved 5 of 58 random cases' barriers by over 0.1 eV: one down by 0.4 eV (53%), and four up by 8 to 14%. Another learned potential led DFT to a barrier over 0.1 eV lower in 2 of 27 (by 4 to 5%), and to such a deeper minimum in 1 of 28 (by 7% of its binding). Cells about twice as large moved 10 barriers by 0.05 eV on average (1.5% of their mean, but 45% of the smallest), and their binding energies by up to 7%, though the cases that depend most on the k-mesh weren't among them. In 4 cases VASP, on the same structures, differed by up to 0.02 eV in the barrier (at most 8%) and up to 0.13 eV in the binding energy (29% of that one)."], "members": [{"member": "a 21.8° tilt boundary of pentagons and heptagons", "r²SCAN+rVV10": 2.77, "HSE06+rVV10": 2.82, "rev-vdW-DF2": 2.59, "RPBE": 1.89}, {"member": "a Stone–Wales defect", "r²SCAN+rVV10": 3.64, "HSE06+rVV10": 3.76, "rev-vdW-DF2": 3.69, "RPBE": 2.87}, {"member": "no defect", "r²SCAN+rVV10": 1.64, "HSE06+rVV10": 1.62, "rev-vdW-DF2": 1.62, "RPBE": 0.89}, {"member": "a single C vacancy", "r²SCAN+rVV10": 8.84, "HSE06+rVV10": 9.02, "rev-vdW-DF2": 8.74, "RPBE": 7.91}, {"member": "a single C vacancy whose 3 rim atoms are replaced by N", "r²SCAN+rVV10": 6.67, "HSE06+rVV10": 6.55, "rev-vdW-DF2": 6.45, "RPBE": 5.54}, {"member": "a divacancy", "r²SCAN+rVV10": 8.66, "HSE06+rVV10": 8.76, "rev-vdW-DF2": 7.92, "RPBE": 6.93}, {"member": "a divacancy rebuilt as three pentagons and three heptagons", "r²SCAN+rVV10": 4.05, "HSE06+rVV10": 4.25, "rev-vdW-DF2": 3.7, "RPBE": 2.98}, {"member": "a divacancy whose 4 rim atoms are replaced by N", "r²SCAN+rVV10": 9.51, "HSE06+rVV10": 9.36, "rev-vdW-DF2": 9.05, "RPBE": 7.99}, {"member": "a divacancy whose 4 rim atoms are replaced by N and O in turn", "note": "In its deepest minimum the guest has opened a bond of the sheet, and pushed one O 1.6 Å from its site. That minimum still counts, as each atom keeps at least half of its bonds.", "r²SCAN+rVV10": 8.04, "HSE06+rVV10": 7.83, "rev-vdW-DF2": 7.69, "RPBE": 6.77}, {"member": "a divacancy whose 4 rim atoms are replaced by O", "note": "In r²SCAN+rVV10 a minimum with an atom of the sheet out of its place lies 0.82 eV deeper.", "r²SCAN+rVV10": 6.05, "HSE06+rVV10": 5.7, "rev-vdW-DF2": 5.66, "RPBE": 4.96}, {"member": "a divacancy whose 4 rim atoms each carry one H", "note": "In r²SCAN+rVV10 a minimum with an atom of the sheet out of its place lies 0.88 eV deeper.", "r²SCAN+rVV10": 3.72, "HSE06+rVV10": 3.76, "rev-vdW-DF2": 3.63, "RPBE": 2.85}, {"member": "a trivacancy", "r²SCAN+rVV10": 9.66, "HSE06+rVV10": 9.77, "rev-vdW-DF2": 9.04, "RPBE": 7.99}, {"member": "a four-atom hole (one C and its three neighbours)", "r²SCAN+rVV10": 7.25, "HSE06+rVV10": 7.38, "rev-vdW-DF2": 6.56, "RPBE": 5.64}, {"member": "a four-atom hole (one C and its three neighbours) whose 6 rim atoms each carry one H", "note": "In r²SCAN+rVV10 a minimum with an atom of the sheet out of its place lies 0.37 eV deeper.", "r²SCAN+rVV10": 3.48, "HSE06+rVV10": 3.38, "rev-vdW-DF2": 3.47, "RPBE": 2.57}, {"member": "a six-atom hole (one ring)", "r²SCAN+rVV10": 10.25, "HSE06+rVV10": 10.58, "rev-vdW-DF2": 11.04, "RPBE": 10.4}, {"member": "a six-atom hole (one ring) whose 6 rim atoms are replaced by N", "r²SCAN+rVV10": 8.29, "HSE06+rVV10": 7.88, "rev-vdW-DF2": 8.09, "RPBE": 7.33}, {"member": "a six-atom hole (one ring) whose 6 rim atoms are replaced by O", "note": "In r²SCAN+rVV10 a minimum with an atom of the sheet out of its place lies 1.31 eV deeper.", "r²SCAN+rVV10": 5.56, "HSE06+rVV10": 5.28, "rev-vdW-DF2": 5.19, "RPBE": 4.51}, {"member": "a six-atom hole (one ring) whose 6 rim atoms each carry one F", "note": "In r²SCAN+rVV10 a minimum with an atom of the sheet out of its place lies 8.82 eV deeper.", "r²SCAN+rVV10": 2.17, "HSE06+rVV10": 1.98, "rev-vdW-DF2": 1.97, "RPBE": 1.22}, {"member": "a six-atom hole (one ring) whose 6 rim atoms each carry one H", "note": "In r²SCAN+rVV10 a minimum with an atom of the sheet out of its place lies 1.53 eV deeper.", "r²SCAN+rVV10": 2.24, "HSE06+rVV10": 2.16, "rev-vdW-DF2": 2.19, "RPBE": 1.54}], "agreement": {"margin": 0.1, "all methods": {"on_each_member's_sign": {"agree": 19, "disagree": 0}, "on_each_pair's_order": {"agree": 161, "disagree": 1, "too_close_to_tell": 9}}, "HSE06+rVV10 against r²SCAN+rVV10": {"on_each_member's_sign": {"agree": 19, "disagree": 0}, "on_each_pair's_order": {"agree": 168, "disagree": 0, "too_close_to_tell": 3}, "mean_difference": -0.0342, "mean_absolute_difference_as_percent_of_the_mean_size": 2.8, "mean_absolute_difference_in_changes_between_members_as_percent_of_their_mean_size": 6.9}, "rev-vdW-DF2 against r²SCAN+rVV10": {"on_each_member's_sign": {"agree": 19, "disagree": 0}, "on_each_pair's_order": {"agree": 165, "disagree": 1, "too_close_to_tell": 5}, "mean_difference": -0.221, "mean_absolute_difference_as_percent_of_the_mean_size": 5.2, "mean_absolute_difference_in_changes_between_members_as_percent_of_their_mean_size": 10.5}, "RPBE against r²SCAN+rVV10": {"on_each_member's_sign": {"agree": 19, "disagree": 0}, "on_each_pair's_order": {"agree": 164, "disagree": 1, "too_close_to_tell": 6}, "mean_difference": -1.04, "mean_absolute_difference_as_percent_of_the_mean_size": 17.8, "mean_absolute_difference_in_changes_between_members_as_percent_of_their_mean_size": 13.5}}}]}